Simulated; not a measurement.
{"formula": "NiAuSn", "space_group": "F-43m", "property": "orbital make-up of the electronic states", "method": {"name": "r²SCAN, with Löwdin's projections of the states", "program": "our DFT code", "known_error": "In our tests on 61 crystals, our DFT code and VASP agreed within 0.05 eV on a centre and 1 point on a share nine times in ten, but another choice of orbitals often changes a share by 10 to 60% of itself, and typically moves a centre by 0.1 eV, or by 0.3 for an early metal's d and 0.7 for a metal's p."}, "notes": ["Our DFT code projects the states on free atoms' orbitals, made orthogonal by Löwdin's method, and our own script averages over energy, so counts and shares are approximate.", "A shell's centre is the mean energy of the middle 80% of its filled states, over all its element's atoms, and its marks are the means around their 10% and 90% points. Its count includes its share of the bonds, so a formally empty shell has one too.", "Energies are from the Fermi level, and states are counted down to −12 eV, or −17 for Sn 5s and Sn 5p. A shell may have gaps between its marks, so its centre is a mean and needn't be a level. Weight in a distant band can pull a mark far out, and the centre too.", "Densities of states are of both spins, and are converged to about 5%, except beside narrow peaks and in dips. Those at the Fermi level are averaged over about 0.1 eV, so beside a steep edge they take in its tail.", "The rest of the states lies in shells that aren't named, such as most elements' outer s, or in no orbital, as between the atoms. Most metals' empty p shells aren't projected on, so their neighbours' counts and shares take in part of that weight.", "These states are calculated without spin–orbit coupling, which would split Au 5d and Sn 5p."], "values": {"filled_shells": {"Ni 3d": {"electrons_per_atom": 9.0, "centre_eV": -1.67, "lower_mark_eV": -3.6, "upper_mark_eV": -0.8}, "Au 5d": {"electrons_per_atom": 9.6, "centre_eV": -4.85, "lower_mark_eV": -5.8, "upper_mark_eV": -2.6}, "Sn 5s": {"electrons_per_atom": 1.6, "centre_eV": -7.64, "lower_mark_eV": -9.7, "upper_mark_eV": -2.5}, "Sn 5p": {"electrons_per_atom": 2.8, "centre_eV": -3.62, "lower_mark_eV": -6.5, "upper_mark_eV": -0.7}}, "states_at_the_fermi_level_per_eV_per_atom": 0.5, "mean_states_per_eV_per_atom_in_ranges_from_the_fermi_level": {"−1.5 to 0 eV": 1.33, "−0.3 to 0 eV": 0.55, "0 to 0.3 eV": 0.46, "0 to 1.5 eV": 0.38}, "shares_at_the_fermi_level_percent": {"Ni 3d": 42, "Sn 5p": 30, "Au 5d": 9, "Sn 5s": 6, "the rest": 13}, "states_at_the_fermi_level_per_eV_per_atom_of_its_element": {"Ni 3d": 0.63, "Au 5d": 0.13, "Sn 5s": 0.087, "Sn 5p": 0.46}}, "structure": {"cell": {"a": 6.007}, "sites": [["Ni", "4a", 0, 0, 0], ["Au", "4c", 0.25, 0.25, 0.25], ["Sn", "4d", 0.75, 0.75, 0.75]], "relaxed_in": "r²SCAN", "starting_structure": "a calculated one from the Open Quantum Materials Database"}, "ground_state": {"method": "r²SCAN", "program": "our DFT code", "energy_above_hull_meV_per_atom": 66, "magnetic_order": "none"}, "notes_on_the_results": {"notes": ["Within 1.5 eV of the Fermi level the density of states, per eV and atom and averaged over about 0.1 eV, is highest (3.69) at −1.40 eV. It stays above half of that from −1.58 to −1.12 eV, which reaches beyond those 1.5 eV. Within 1.5 eV of the Fermi level it is lowest (0.30) at +1.40 eV.", "The remaining notes are on the crystal's structure and ground state.", "Another structure of this formula, one from Alexandria in space group Pnma, lies 59 meV per atom below the crystal."]}, "run_times": {"this_property": ["Our DFT code, r²SCAN single point with density of states (3 atoms, 10×10×10 k-mesh, 19×19×19 k-mesh for the density of states): 34 s on 4 vCPUs (Intel Xeon)."]}}